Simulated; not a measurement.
{"formula": "RbCu2VS4", "space_group": "Ama2", "property": "point defect", "of": {"defect": "Si on V's site"}, "method": {"name": "r²SCAN supercell at one k-point, searched from several starting structures in PBEsol, corrected for its size, and set against HSE06's band edges", "program": "VASP 6.6.1, with our DFT code for the band edges and the permittivity, and pydefect 0.10.1 for the correction", "known_error": "Twenty-four acceptors' levels were 0.26 eV from measured ones on average, and mostly too deep; formation energies were 0.5 eV off for Schottky and Frenkel pairs, nearly all in halides, and a like calculation of neutral oxygen vacancies was 0.8 eV off."}, "notes": ["Charges from +3 to −1 were calculated, in a supercell of 64 atoms whose images lie 12.1 Å apart. There, at one mean-value k-point, away from Γ, VASP relaxed 16 defect structures with PBEsol, and then, with r²SCAN, the best at each charge that the defect held. A relaxation stops, often at its first step in the second functional, once it is predicted to gain under 4 meV more in the first or 8 meV in the second, and that gain is counted. One that runs out of steps may have up to 50 meV left. The size correction (after Kumagai and Oba) uses a static permittivity of 7.5 to 8.7 by axis.", "Only the nearest neighbours are listed, so longer bonds may be left out.", "The remaining notes are on the crystal's structure and ground state.", "r²SCAN puts Cu's and Ag's filled d levels too high, so such a compound's gap is typically 0.6 to 1.1 eV too narrow, and can close."], "caution": "Some of these results are doubtful; see the notes after them.", "structure": {"cell": {"a": 7.404, "b": 18.397, "c": 5.391}, "sites": [["Rb", "4b", 0.25, 0.1826, 0], ["Cu", "4a", 0, 0, 0.2629], ["Cu", "4b", 0.25, 0.396, 0.2464], ["V", "4b", 0.25, 0.3934, 0.7468], ["S", "4b", 0.25, 0.2991, 0.5096], ["S", "4b", 0.25, 0.4927, 0.5137], ["S", "8c", 0.0095, 0.3942, 0.9814]], "relaxed_in": "r²SCAN", "starting_structure": "a measured one from the Crystallography Open Database"}, "values": {"host_band_gap_eV": 2.15, "stable_charges": [0, -1], "further_charges_may_be_stable": true, "transition_levels": [{"charges": "0/-1", "above_valence_band_eV": 0.8, "below_conduction_band_eV": 1.35}], "formation_energy_with_fermi_level_at_valence_band_top_eV": {"0": 0.73, "-1": 1.53}, "formation_energy_with_fermi_level_in_mid_gap_eV": 0.45, "growth_for_these_energies": {"favours_the_defect": "most", "chemical_potentials_from_elements_at_0_K_eV": {"Si": -2.43, "V": -3.96}, "in_equilibrium_with": ["solid CuS from the Materials Project", "solid Cu₃SiS₄ from Alexandria", "solid Rb₂SiS₃ from the Materials Project"]}, "unpaired_electrons": {"0": 1, "-1": 0}, "capture_of_a_carrier": {"charge_before": 0, "captures": "electron", "zero_phonon_line_eV": 1.35, "relaxation_energy_eV": 0.13, "mean_phonon_energy_meV": null, "huang_rhys_factor": null, "classical_barrier_to_nonradiative_capture_eV": null, "emission_peak_if_radiative_eV": 1.22, "emission_width_at_300_K_eV": 0.19}}, "ground_state": {"method": "r²SCAN", "program": "our DFT code", "energy_above_hull_meV_per_atom": 0, "magnetic_order": "none"}, "notes_on_the_results": {"notes": ["Aligned by the mean electrostatic potential, HSE06's valence-band top lies 0.53 eV below r²SCAN's, and its conduction-band bottom 0.34 eV above r²SCAN's, whose gap is 1.28 eV with the supercell's settings. Unless it is said below, a deep level stays put while those edges move, so its depth changes by that edge's shift.", "It isn't clear whether one of its orbitals shifts with a band edge from r²SCAN to HSE06, which leaves its donor level (between 1.78 and 2.15 eV below the conduction-band bottom) unsettled.", "At a charge of −1, it has 4 S at 2.10 to 2.16 Å, where V had 4 S at 2.15 to 2.22 Å. At a charge of 0, with one unpaired electron and 48% of the atoms' spin on four Cu and one S, it has 4 S at 2.08 to 2.16 Å, where V had 4 S at 2.15 to 2.22 Å.", "At a charge of 0 the defect can capture an electron from the conduction-band bottom, which frees 1.35 eV. The atoms then move, by 1.4 amu^½ Å in mass-weighted distance, and give 0.13 eV to phonons, so the emission peaks at 1.22 eV. Of that relaxation, 0.09 eV is the correction for the cell's size, mostly for the ions' polarisation beyond it. The motion and its forces are only those within the cell. They relax too little within the cell for the phonons' energy to be told from noise, but by a classical estimate the band is 0.19 eV wide at half its height at 300 K. As it came, that energy is 38 meV, for a Huang–Rhys factor of 3.4, which is only for information. The two states' parabolas cross 2.9 eV up, which is the classical barrier to capture without light. Any error in HSE06's gap passes into these energies. With so little relaxation the barrier can't be told from noise either. In our tests in GaN, this method's emission peaks were 0.15 to 0.9 eV too low.", "These numbers aren't settled, and are only for information. With the Fermi level at the valence-band top, the formation energy came out at 1.42 eV at a charge of +1.", "With the Fermi level at the valence-band top, the formation energy is 2.68 eV at a charge of +3 and 1.91 eV at +2. By these runs those charges are never stable, and in a larger cell the defect may not keep them.", "With the Fermi level less than 0.62 eV below the conduction-band bottom its energy is below zero, so it would form until it had pushed the Fermi level back."]}, "run_times": {"this_property": ["Our DFT code, r²SCAN single point (16 atoms, 36 k-points): 36 s on 4 vCPUs (Intel Xeon Platinum 8259CL).", "Our DFT code, HSE06 single point with band energies (16 atoms, 48 k-points, bands at 1 k-point): 4.1 min on 16 vCPUs (AMD EPYC).", "Our DFT code, r²SCAN single point with band energies (16 atoms, 48 k-points, bands at 4 k-points): 18 s on 4 vCPUs (AMD EPYC).", "Our DFT code, r²SCAN DFPT Γ-point phonons, permittivity and Born charges with their ground state (16 atoms, 72 k-points, further k-points of its own for the field's response): 4.0 min on 4 vCPUs (AMD EPYC 9R45).", "pydefect, finite-size charge corrections, 29 runs: 2 to 3 s each on 4 vCPUs (AMD EPYC), summing to 70 s.", "Its runs, timed or not, include those on the perfect crystal, and any on an element, but not those behind its hull of competing phases."]}}